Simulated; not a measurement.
{"formula": "La2FeGe2", "space_group": "C2/m", "property": "magnetic ground state among collinear orders", "method": {"name": "r²SCAN", "program": "dft", "known_error": "On metals of V to Ni other than oxides and halides in our tests, it told rightly whether a magnet has a net moment or is an antiferromagnet in 82 of 96, made strong magnets' net moments 14% too large on average, and gave moments to 13 of 22 that have no magnetic order. Its competing phases and elements may have used any of our builds. Put on one zero, their energies agreed within 0.13 meV per atom in nine of ten, but about one magnetic run in fifty ended in another state."}, "notes": ["The moments are spins alone, and a site's is that within a sphere whose radius is about 0.4 of its atom's shortest bond.", "A label such as La1 counts that element's sites, in the structure's order.", "r²SCAN puts the magnetic metals Cr, Fe and Co too low in energy beside many of their compounds, so one that has been made can seem unstable, most of all where that element is among its competing phases.", "Plain r²SCAN's moments in the antiferromagnetic metals that we tested were about right where the measured ones are large, but 1 to 2 μB too high where those are about 2 μB or less. Plain r²SCAN also gives moments, small or large, to many metals that have no magnetic order."], "caution": "Some of these results are doubtful; see the notes after them.", "values": {"magnetic_order": "antiferromagnetic", "kind_of_order_is_decided_in_this_method": true, "net_moment_μB_per_formula_unit": 0.0, "site_moments_μB": {"La1": [0.07, -0.07], "La2": [0.05, -0.05], "Fe": [2.87, -2.87]}, "list_of_orders": [{"order": "the ground state's order (spins opposed in half of the Fe–Fe pairs at 3.54 Å, none at 5.72 Å, all at 6.85 Å and all at 7.01 Å)", "energy_meV_per_magnetic_atom": -110}, {"order": "spins opposed in half of the Fe–Fe pairs at 3.54 Å, none at 5.72 Å, none at 6.85 Å and all at 7.01 Å", "energy_meV_per_magnetic_atom": -101}, {"order": "spins opposed in half of the Fe–Fe pairs at 3.54 Å, all at 5.72 Å, none at 6.85 Å and none at 7.01 Å", "energy_meV_per_magnetic_atom": -97}, {"order": "spins opposed in half of the Fe–Fe pairs at 3.54 Å, all at 5.72 Å, all at 6.85 Å and none at 7.01 Å", "energy_meV_per_magnetic_atom": -95}, {"order": "spins opposed in all of the Fe–Fe pairs at 3.54 Å, all at 5.72 Å, none at 6.85 Å and all at 7.01 Å", "energy_meV_per_magnetic_atom": -81}, {"order": "parallel spins", "energy_meV_per_magnetic_atom": 0}]}, "structure": {"cell": {"a": 11.64, "b": 4.362, "c": 10.765, "beta": 118.99}, "sites": [["La", "4i", 0.0014, 0, 0.1666], ["La", "4i", 0.1866, 0, 0.6016], ["Fe", "4i", 0.2831, 0, 0.1326], ["Ge", "4i", 0.3296, 0, 0.9262], ["Ge", "4i", 0.4983, 0, 0.6288]], "relaxed_in": "r²SCAN", "starting_structure": "a guess, made by putting other elements into a structure that a learned potential had relaxed, and scaling its cell"}, "ground_state": {"method": "r²SCAN", "program": "dft", "energy_above_hull_meV_per_atom": 89}, "notes_on_the_results": {"notes": ["By their coarse meshes of k-points, the list's energies can be several meV off.", "Spins are opposed in half of the Fe–Fe pairs at 3.37 Å and in all at 4.36 Å. The spins form alternating (1 1 −2) layers, 3.4 Å apart.", "This is the lowest state found from 15 collinear starts. The list's distances and energies, per Fe, are from rougher runs with fewer k-points, on the structure relaxed from parallel spins. With the two compared states relaxed and with the full k-points, this state lies 140 meV per Fe below parallel spins. The list leaves out further states, from −92 up.", "In its magnetic order, a distortion strains the crystal by up to 0.3% and shifts atoms by up to 0.03 Å, which is averaged out in the structure that is given."]}}